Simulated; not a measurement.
{"formula": "Ba3ScTe2O9", "space_group": "P-3m1", "property": "orbital make-up of the electronic states", "method": {"name": "r²SCAN, with Löwdin's projections of the states", "program": "our DFT code", "known_error": "In our tests on 61 crystals, our DFT code and VASP agreed within 0.05 eV on a centre and 1 point on a share nine times in ten, but another choice of orbitals often changes a share by 10 to 60% of itself, and typically moves a centre by 0.1 eV, or by 0.3 for an early metal's d and 0.7 for a metal's p."}, "notes": ["Our DFT code projects the states on free atoms' orbitals, made orthogonal by Löwdin's method, and our own script averages over energy, so counts and shares are approximate.", "A shell's centre is the mean energy of the middle 80% of its filled states, over all its element's atoms, and its marks are the means around their 10% and 90% points. Its count includes its share of the bonds, so a formally empty shell has one too.", "What a shell has below the lowest energy that is counted, as in the 2s bands of N, O and F, is left out, so its count can be short.", "Energies are from the Fermi level, and states are counted down to −12 eV, or −17 for Ba 5p and Te 5s. A shell may have gaps between its marks, so its centre is a mean and needn't be a level. Weight in a distant band can pull a mark far out, and the centre too.", "Densities of states are of both spins, and are converged to about 5%, except beside narrow peaks and in dips. Those at the Fermi level are averaged over about 0.1 eV, so beside a steep edge they take in its tail.", "The rest of the states lies in shells that aren't named, such as most elements' outer s, or in no orbital, as between the atoms. Most metals' empty p shells aren't projected on, so their neighbours' counts and shares take in part of that weight.", "The empty d shell of Ba is projected on for the shares, and not for the counts.", "The d shells of Ba and Sc are wide enough to take in part of the neighbours' states, so their weight in the filled states and at the Fermi level can be too high.", "These states are calculated without spin–orbit coupling, which would split Ba 5p and Te 5p."], "caution": "The crystal's structure or ground state is in some doubt; see the notes after the results.", "values": {"filled_shells": {"Ba 5p": {"electrons_per_atom": 5.9, "centre_eV": -13.3, "lower_mark_eV": -13.5, "upper_mark_eV": -12.7}, "Sc 3d": {"electrons_per_atom": 1.2, "centre_eV": -4.92, "lower_mark_eV": -7.1, "upper_mark_eV": -2.1}, "Te 5s": {"electrons_per_atom": 1.4, "centre_eV": -9.59, "lower_mark_eV": -13.1, "upper_mark_eV": -0.8}, "Te 5p": {"electrons_per_atom": 1.6, "centre_eV": -7.14, "lower_mark_eV": -8.0, "upper_mark_eV": -4.1}, "O 2p": {"electrons_per_atom": 5.0, "centre_eV": -4.4, "lower_mark_eV": -7.0, "upper_mark_eV": -3.1}}, "states_at_the_fermi_level_per_eV_per_atom": 0.12, "mean_states_per_eV_per_atom_in_ranges_from_the_fermi_level": {"−1.5 to 0 eV": 0.077, "−0.3 to 0 eV": 0.13, "0 to 0.3 eV": 0.099, "0 to 1.5 eV": 0.044}, "shares_at_the_fermi_level_percent": {"O 2p": 52, "Te 5s": 27, "Te 5p": 7, "Sc 3d": 6, "the rest": 7}, "states_at_the_fermi_level_per_eV_per_atom_of_its_element": {"Ba 5d": 0.003, "Sc 3d": 0.11, "Te 5s": 0.23, "Te 5p": 0.062, "O 2p": 0.1}}, "structure": {"cell": {"a": 5.949, "c": 7.311}, "sites": [["Ba", "1a", 0, 0, 0], ["Ba", "2d", "1/3", "2/3", 0.3289], ["Sc", "1b", 0, 0, 0.5], ["Te", "2d", "1/3", "2/3", 0.8217], ["O", "3e", 0.5, 0, 0], ["O", "6i", 0.1696, 0.8304, 0.6631]], "relaxed_in": "r²SCAN", "starting_structure": "a calculated one from the Alexandria database"}, "ground_state": {"method": "r²SCAN", "program": "our DFT code", "energy_above_hull_meV_per_atom": 116, "magnetic_order": "none"}, "notes_on_the_results": {"notes": ["Within 1.5 eV of the Fermi level the density of states, per eV and atom and averaged over about 0.1 eV, is highest (0.13) at −0.30 eV. It stays above half of that from −0.47 to +0.62 eV. Within 1.5 eV of the Fermi level it is lowest (0.000) at the upper end of that range.", "The remaining notes are on the crystal's structure and ground state.", "The ground state's Fermi level lies about 1.2 eV below a gap of about 0.8 eV, with 1 hole between them for every 15 atoms.", "By the formula's charges, its Te has a partly filled s shell, so in the real crystal those ions may split into two valences and open a gap. In our tests BaBiO₃, SrBiO₃ and BiO₂ were metals with one Bi site, but had gaps in lower forms with two."]}, "run_times": {"this_property": ["Our DFT code, r²SCAN single point with density of states, 2 runs (15 atoms, 245 k-points, 1,521-point k-mesh for the density of states): 34 to 38 s each on 16 vCPUs (Intel Xeon).", "Of these, the runs added for the analysis of the shells (methods run: r²SCAN) used 9.1 vCPU-minutes.", "Of these, the runs added for the analysis of the Fermi level (methods run: r²SCAN) used 10 vCPU-minutes.", "A calculation may also rest on runs that weren't added for it."]}}